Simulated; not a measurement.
{"formula": "C20H14ClNO4", "space_group": "P-1", "property": "spin–orbit splittings at the band edges", "method": {"name": "r²SCAN with spin–orbit coupling", "program": "dft", "known_error": "In our tests on 11 semiconductors with no atom heavier than tellurium, r²SCAN's split-off energies were typically 5% under the measured ones (in Carrier and Wei, arXiv:cond-mat/0403409), while its gaps are usually too narrow, and its spin splittings have had only one test against measurement (Sakano et al., arXiv:1205.3005)."}, "notes": ["The bands, and so the gap, were made self-consistent with spin–orbit coupling, with no atom moved.", "The crystal has an inversion, which with time reversal keeps every level twofold, so no band's spins are split.", "Coordinates of k are in the reciprocal axes of the conventional cell.", "The remaining notes are on the crystal's structure and ground state.", "In a crystal of molecules, the gap in r²SCAN+rVV10 was typically 35 to 45% narrower than by G₀W₀ in our tests."], "structure": {"cell": {"a": 7.792, "b": 8.287, "c": 13.575, "alpha": 84.64, "beta": 84.34, "gamma": 65.01}, "sites": [["C", "2i", 0.0154, 0.4534, 0.2307], ["C", "2i", 0.0269, 0.8356, 0.4144], ["C", "2i", 0.0278, 0.2962, 0.0549], ["C", "2i", 0.0519, 0.2123, 0.9638], ["C", "2i", 0.0668, 0.9633, 0.2415], ["C", "2i", 0.0687, 0.833, 0.0842], ["C", "2i", 0.0837, 0.6984, 0.4879], ["C", "2i", 0.129, 0.8176, 0.3227], ["C", "2i", 0.139, 0.6396, 0.8832], ["C", "2i", 0.1453, 0.5616, 0.7963], ["C", "2i", 0.182, 0.391, 0.1705], ["C", "2i", 0.1866, 0.3142, 0.0832], ["C", "2i", 0.2087, 0.0735, 0.8242], ["C", "2i", 0.2271, 0.1545, 0.9063], ["C", "2i", 0.2421, 0.5419, 0.4679], ["C", "2i", 0.2911, 0.6611, 0.306], ["C", "2i", 0.3481, 0.5215, 0.3777], ["C", "2i", 0.3422, 0.9786, 0.7437], ["C", "2i", 0.3866, 0.1758, 0.9385], ["C", "2i", 0.3973, 0.0478, 0.365], ["H", "2i", 0.0053, 0.7114, 0.5594], ["H", "2i", -0.0098, 0.4839, 0.7017], ["H", "2i", 0.031, 0.91, 0.7296], ["H", "2i", 0.0982, 0.0422, 0.5715], ["H", "2i", 0.1893, 0.9773, 0.2025], ["H", "2i", 0.214, 0.8143, 0.0668], ["H", "2i", 0.2633, 0.653, 0.9039], ["H", "2i", 0.2746, 0.5125, 0.7487], ["H", "2i", 0.3086, 0.4014, 0.1895], ["H", "2i", 0.2973, 0.1767, 0.3352], ["H", "2i", 0.3255, 0.9632, 0.3919], ["H", "2i", 0.3743, 0.6497, 0.2358], ["H", "2i", 0.4728, 0.3991, 0.3645], ["H", "2i", 0.4699, 0.0687, 0.4238], ["O", "2i", 0.3543, 0.2594, 0.0259], ["O", "2i", 0.3379, 0.8518, 0.7068], ["O", "2i", 0.4679, 0.0462, 0.713], ["O", "2i", 0.4547, 0.8705, 0.1012], ["N", "2i", 0.028, 0.0814, 0.8336], ["Cl", "2i", 0.3115, 0.367, 0.5579]], "relaxed_in": "r²SCAN+rVV10", "starting_structure": "a measured one from the Crystallography Open Database"}, "values": {"r²SCAN_gap_without_the_coupling_eV": 2.71, "r²SCAN_gap_with_the_coupling_eV": 2.71, "valence_top_at": "zone-boundary point k = (0.5, 0, 0)", "conduction_bottom_at": "zone-boundary point k = (0.5, 0.5, 0.5)", "valence_spin_splitting_meV": 0, "valence_spin_splitting_coefficient_α_eV_Å": 0, "conduction_spin_splitting_meV": 0, "conduction_spin_splitting_coefficient_α_eV_Å": 0}, "ground_state": {"method": "r²SCAN+rVV10", "program": "dft", "energy_above_hull_meV_per_atom": 255, "magnetic_order": "none"}, "notes_on_the_results": {"notes": ["Without the coupling, neither edge is a threefold level that lies clear of the other bands, so no split-off energy is given.", "The remaining notes are on the crystal's structure and ground state.", "Its volume ends 7% smaller than in the measured structure from which it began. The calculation leaves out thermal and zero-point expansion."]}, "run_times": {"this_property": ["r²SCAN single point, 2 runs (80 atoms): 13 s (18 k-points) and 22 s (60 k-points) on 16 vCPUs (Intel Xeon).", "r²SCAN single point with band energies, 2 runs (80 atoms, 18 k-points): 32 s (bands at 45 k-points) and 45 s (bands at 66 k-points) on 16 vCPUs (Intel Xeon).", "r²SCAN+SOC single point with band energies (80 atoms, 18 k-points, with a search for the band edges over many further k-points): 89 s on 16 vCPUs (Intel Xeon).", "Together these used 54 vCPU-minutes."]}}